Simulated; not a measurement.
{"formula": "Ta4SnB3", "space_group": "P6_3/mmc", "property": "plasma frequency and Fermi velocity", "method": {"name": "r²SCAN", "program": "The DFT code and BoltzTraP2 26.3.1", "known_error": "In our tests on 28 metals, its plasma frequencies missed the measured ones by 13% in the median and were mostly too high, most of all in the magnets Fe and FeSn, at 1.7 and 2.6 times the measured."}, "notes": ["BoltzTraP2 interpolated the bands from 616 irreducible k-points. The sums over the Fermi surface are at 300 K, without spin–orbit coupling. The plasma frequency is Drude's, unscreened. All electrons are taken to have one mean free path λ, which isn't calculated. Correlations that make electrons heavier are left out.", "The remaining notes are on the crystal's structure and ground state.", "r²SCAN puts grey tin, the reference for Sn, about 0.1 eV per atom too far below white tin, the metal (against the real difference in Mehl et al., arXiv:2010.07168). So a metal's formation energy can be about 0.1 eV too high for each Sn atom, as our fit to measured intermetallics also finds, with a wide scatter. That changes its energy above the hull only where elemental Sn is a competing phase."], "values": {"plasma_frequency_eV": 3.89, "rms_fermi_velocity_1e5_m_per_s": 6.13, "resistivity_times_mean_free_path_1e-16_ohm_m2": 23.0, "lowest_plasma_frequency_eV": 3.26, "highest_plasma_frequency_eV": 4.17, "resistivity_times_mean_free_path_along_best_axis_1e-16_ohm_m2": 20.3, "resistivity_times_mean_free_path_along_worst_axis_1e-16_ohm_m2": 31.3}, "structure": {"cell": {"a": 3.271, "c": 24.327}, "sites": [["Ta", "4e", 0, 0, 0.1567], ["Ta", "4f", "1/3", "2/3", 0.0526], ["Sn", "2c", "1/3", "2/3", 0.25], ["B", "2a", 0, 0, 0], ["B", "4f", "1/3", "2/3", 0.6083]], "relaxed_in": "r²SCAN", "starting_structure": "a calculated one from the Open Quantum Materials Database"}, "ground_state": {"method": "r²SCAN", "program": "dft", "energy_above_hull_meV_per_atom": 102, "magnetic_order": "none"}, "notes_on_the_results": {"notes": ["The plasma frequency is 4.17 eV in the ab plane and 3.26 along c, with a root mean square of 3.89. On their own k-mesh, these sums have 0.22 states per eV and atom at the Fermi level.", "The resistivity times λ is 20.3 × 10⁻¹⁶ Ω m² in the ab plane and 31.3 along c, with a harmonic mean of 23.0."]}, "run_times": {"this_property": ["r²SCAN single point with band energies, 7 runs (16 atoms, 288 k-points): from 8 s (bands at 88 k-points) to 58 s (bands at 320 k-points) on 16 vCPUs, summing to 3.0 min.", "BoltzTraP2, band interpolation and Boltzmann transport, 4 runs (16 atoms, 8 bands): from 6 s (48 irreducible k-points) to 14 s (616 irreducible k-points) on 4 vCPUs, summing to 42 s.", "Together these used 51 vCPU-minutes."]}}